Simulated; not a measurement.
{"formula": "PbPdIO6", "space_group": "C2", "property": "orbital make-up of the electronic states", "method": {"name": "r²SCAN, with Löwdin's projections of the states", "program": "our DFT code", "known_error": "In our tests on 61 crystals, our DFT code and VASP agreed within 0.05 eV on a centre and 1 point on a share nine times in ten, but another choice of orbitals often changes a share by 10 to 60% of itself, and typically moves a centre by 0.1 eV, or by 0.3 for an early metal's d and 0.7 for a metal's p."}, "notes": ["Our DFT code projects the states on free atoms' orbitals, made orthogonal by Löwdin's method, and our own script averages over energy, so counts and shares are approximate.", "A shell's centre is the mean energy of the middle 80% of its filled states, over all its element's atoms, and its marks are the means around their 10% and 90% points. Its count includes its share of the bonds, so a formally empty shell has one too.", "What a shell has below the lowest energy that is counted, as in the 2s bands of N, O and F, is left out, so its count can be short.", "Energies are from the valence-band top, and states are counted down to −12 eV, or −17 for Pb 6s. A shell may have gaps between its marks, so its centre is a mean and needn't be a level. Weight in a distant band can pull a mark far out, and the centre too.", "The shares of the highest filled and the lowest empty state are means over any states that are degenerate with them. Those within 0.3 eV can differ, since a flatter band nearby can outweigh that state.", "The rest of the states lies in shells that aren't named, such as most elements' outer s, or in no orbital, as between the atoms. Most metals' empty p shells aren't projected on, so their neighbours' counts and shares take in part of that weight.", "These states are calculated without spin–orbit coupling, which would split I 5p and Pb 6p.", "The remaining notes are on the crystal's structure and ground state.", "r²SCAN can choose the wrong magnetic order, or give one to a crystal that really has none."], "caution": "The crystal's structure or ground state is in some doubt; see the notes after the results.", "values": {"filled_shells": {"Pb 6s": {"electrons_per_atom": 1.9, "centre_eV": -6.1, "lower_mark_eV": -8.7, "upper_mark_eV": -1.5}, "Pb 6p": {"electrons_per_atom": 0.7, "centre_eV": -4.55, "lower_mark_eV": -7.3, "upper_mark_eV": -2.2}, "Pd 4d": {"electrons_per_atom": 8.1, "centre_eV": -3.44, "lower_mark_eV": -6.4, "upper_mark_eV": -1.1}, "I 5p": {"electrons_per_atom": 1.5, "centre_eV": -7.49, "lower_mark_eV": -8.3, "upper_mark_eV": -4.4}, "O 2p": {"electrons_per_atom": 4.8, "centre_eV": -3.92, "lower_mark_eV": -7.2, "upper_mark_eV": -1.6}}, "shares_within_0.3_eV_of_the_valence_band_top_percent": {"O 2p": 52, "Pd 4d": 39, "Pb 6p": 2, "Pb 6s": 1, "I 5p": 1, "the rest": 5}, "shares_within_0.3_eV_of_the_conduction_band_bottom_percent": {"Pd 4d": 45, "O 2p": 40, "Pb 6p": 4, "I 5p": 2, "Pb 6s": 1, "the rest": 9}, "shares_of_the_highest_filled_state_percent": {"O 2p": 55, "Pd 4d": 37, "Pb 6s": 3, "Pb 6p": 1, "the rest": 4}, "shares_of_the_lowest_empty_state_percent": {"Pd 4d": 46, "O 2p": 35, "Pb 6p": 5, "I 5p": 2, "Pb 6s": 1, "the rest": 11}}, "structure": {"cell": {"a": 5.407, "b": 9.047, "c": 5.339, "beta": 91.32}, "sites": [["Pb", "2a", 0, 0, 0], ["Pd", "2b", 0, 0.6672, 0.5], ["I", "2b", 0, 0.3328, 0.5], ["O", "4c", 0.1262, 0.4941, 0.7009], ["O", "4c", 0.1543, 0.198, 0.7168], ["O", "4c", 0.2037, 0.8248, 0.6902]], "relaxed_in": "r²SCAN", "starting_structure": "a calculated one from the Alexandria database"}, "ground_state": {"method": "r²SCAN", "program": "our DFT code", "energy_above_hull_meV_per_atom": 32, "magnetic_order": "antiferromagnetic"}, "notes_on_the_results": {"notes": ["The remaining notes are on the crystal's structure and ground state.", "Without a U, the gap in r²SCAN of a compound with moments on an open d shell can be several times too narrow."]}, "run_times": {"this_property": ["Our DFT code, r²SCAN single point with density of states (18 atoms, 144 k-points, 726-point k-mesh for the density of states, spin-polarised): 3.5 min on 16 vCPUs (Intel Xeon)."]}}